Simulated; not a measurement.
{"formula": "CaTi2O4", "space_group": "Pmmn", "property": "effective masses", "method": {"name": "r²SCAN+U without spin–orbit coupling or phonons, as the bare bands' conductivity masses, averaged over each edge's carriers at 300 K", "program": "The DFT code and BoltzTraP2 26.3.1"}, "notes": ["A carrier's mass is the harmonic mean over directions.", "The distance to the next band is the least at one k-point, among the states within 0.1 eV of the edge.", "The moments are held in their order, which a real crystal may have lost at 300 K. Another order, even of nearly the same energy, can halve or double a heavy mass.", "Values are capped at 50 mₑ. A heavier mass is only rough, and the interpolation's noise can make it far too light.", "These masses can depend strongly on the U, and with the same U two codes differed by a quarter in one of our tests. Real carriers in such a crystal may hop as small polarons, which are left out.", "The remaining notes are on the crystal's structure and ground state.", "r²SCAN+U can choose the wrong magnetic order, or give one to a crystal that really has none.", "A U can give moments to a compound with one d electron that really has none, as it does the metal SrVO₃, and VO₂, whose ions really pair."], "caution": "Some of these results are doubtful; see the notes after them.", "values": {"electron_mass_mₑ": 3.2, "electron_masses_by_direction_mₑ": {"along a": 1.1, "along c": 46, "along b": 49}, "electron_density_of_states_mass_mₑ": 5.7, "effective_density_of_conduction_states_at_300_K_per_cm3": 3.4e+20, "distance_to_the_next_conduction_band_of_its_spin_eV": 0.0, "hole_mass_mₑ": 6.3, "hole_masses_by_direction_mₑ": {"along a": 2.4, "along b": 23, "along c": "over 50"}, "hole_density_of_states_mass_mₑ": 17, "effective_density_of_valence_states_at_300_K_per_cm3": 1.7e+21, "distance_to_the_next_valence_band_of_its_spin_eV": 0.0}, "structure": {"origin_choice": 2, "cell": {"a": 6.039, "b": 11.077, "c": 5.236}, "sites": [["Ca", "2a", 0.25, 0.25, 0.1575], ["Ca", "2b", 0.25, 0.75, 0.4801], ["Ti", "4c", 0, 0, 0], ["Ti", "4e", 0.25, 0.0154, 0.5191], ["O", "4e", 0.25, 0.1033, 0.8403], ["O", "4e", 0.25, 0.5848, 0.181], ["O", "8g", 0.0043, 0.6053, 0.6677]], "relaxed_in": "r²SCAN+U (U = 1.4 eV on Ti)", "starting_structure": "a calculated one from the Alexandria database"}, "ground_state": {"method": "r²SCAN+U", "program": "dft", "energy_above_hull_meV_per_atom": 55, "magnetic_order": "antiferromagnetic"}, "notes_on_the_results": {"notes": ["Holes: 2.35 mₑ along a, 22.7 along b and 160 along c, with a harmonic mean of 6.31. Their density-of-states mass, with all bands and valleys, is 16.8 mₑ. At the edge's own wavevector, the next band of its spin lies 0.01 eV lower. Among the states within 0.1 eV of the edge, that vertical distance falls to zero.", "The gap of these bands, 1.20 eV, is well under HSE06's, 2.09, but HSE06 can overstate the gaps of such compounds, so either may be the nearer.", "The magnetic cell is twice as large as the crystal's primitive cell. That folds the bands, so the next band can be the same one, brought from another wavevector.", "The remaining notes are on the crystal's structure and ground state.", "The crystal lies 55 meV per atom above another structure of this formula, a measured one (COD 1008153) in space group Cmcm."], "on_the_method": {"known_error": "We have no test on magnets or on bands as narrow as its electrons' and holes', whose masses depend strongly on the functional and the U, and whose real carriers often hop as small polarons."}}, "run_times": {"this_property": ["r²SCAN+U single point with band energies, 7 runs (56 atoms, 54 k-points, spin-polarised): from 27 s (bands at 1 k-point) to 23 min (bands at 320 k-points) on 16 vCPUs (AMD EPYC), summing to 47 min.", "BoltzTraP2, band interpolation and Boltzmann transport (56 atoms, 36 bands, 488 irreducible k-points): 14 s on 4 vCPUs (AMD EPYC).", "Together these used 13 vCPU-hours."]}}